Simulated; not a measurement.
{"formula": "Ba3P6O6N8", "space_group": "P-3", "property": "band gap", "method": {"name": "HSE06, without phonons or spin–orbit coupling, but for the values that name the coupling", "program": "dft"}, "notes": ["HSE06's band edges were sought on its k-mesh, at points where the ground state's bands lie at or near their edges, and where its own levels pointed to a narrower gap. So a place that symmetry doesn't fix is usually taken from those bands, and is only rough.", "Coordinates of k are in the reciprocal axes of the conventional cell."], "structure": {"cell": {"a": 7.419, "c": 6.335}, "sites": [["Ba", "1a", 0, 0, 0], ["Ba", "2d", "1/3", "2/3", 0.1145], ["P", "6g", 0.1764, 0.4001, 0.6027], ["O", "6g", 0.0773, 0.368, 0.8211], ["N", "2d", "1/3", "2/3", 0.5724], ["N", "6g", 0.023, 0.3283, 0.4019]], "relaxed_in": "r²SCAN", "starting_structure": "a measured one from the Crystallography Open Database"}, "values": {"band_gap_eV": 6.02, "gap_type": "indirect", "valence_top_at": "Γ", "conduction_bottom_at": "near k = (0.67, −0.33, 0.4)", "least_direct_gap_eV": 6.13, "least_direct_gap_at": "Γ", "band_gap_with_spin_orbit_eV": 6.02}, "ground_state": {"method": "r²SCAN", "program": "dft", "energy_above_hull_meV_per_atom": 0, "band_gap_eV": 5.12, "magnetic_order": "none"}, "notes_on_the_results": {"notes": ["Spin–orbit coupling doesn't change the gap in r²SCAN on this structure, and so is taken not to change HSE06's."], "on_the_method": {"known_error": "In our tests on 19 crystals other than halides to which it gave over 6 eV, HSE06 missed the measured gap, mostly an edge of absorption, by 0.65 eV on average, and was usually too narrow."}}, "run_times": {"this_property": ["HSE06 single point with band energies (23 atoms, 18 k-points, bands at 2 k-points): 35 s on 16 vCPUs (AMD EPYC).", "r²SCAN+SOC single point with band energies (23 atoms, 36 k-points, with a search for the band edges): 3.4 min on 16 vCPUs (AMD EPYC).", "Together these used 63 vCPU-minutes.", "Of these, the runs added for a study of the band edges with spin–orbit coupling used 54 vCPU-minutes."]}}